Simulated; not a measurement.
{"formula": "RbFeSe2", "space_group": "C2/c", "property": "altermagnetism and spin splitting", "method": {"name": "r²SCAN+rVV10", "program": "dft", "known_error": "Its classing of a given order agreed with a second analysis for all 137 antiferromagnets in our tests, so it is as sure as the calculated order and structure."}, "notes": ["The remaining notes are on the crystal's structure and ground state.", "Without a U, the gap in r²SCAN+rVV10 of a compound with moments on an open d shell can be several times too narrow.", "r²SCAN+rVV10 can choose the wrong magnetic order, or give one to a crystal that really has none."], "values": {"is_altermagnet": false, "largest_spin_moment_within_a_sphere_μB": 3.34}, "measured": ["Measured: ordered moment 2.66 μB (for Fe, moment perpendicular to chain).", "Measured: ordered moment 2.66 μB (powder, for Fe, neutron diffraction)."], "structure": {"cell": {"a": 7.384, "b": 11.986, "c": 5.688, "beta": 112.84}, "sites": [["Rb", "4e", 0, 0.141, 0.25], ["Fe", "4e", 0, 0.5025, 0.25], ["Se", "8f", 0.1962, 0.3893, 0.1027]], "relaxed_in": "r²SCAN+rVV10", "starting_structure": "a calculated one from the Materials Project"}, "ground_state": {"method": "r²SCAN+rVV10", "program": "dft", "energy_above_hull_meV_per_atom": 0, "magnetic_order": "antiferromagnetic"}, "notes_on_the_results": {"notes": ["In the calculated order, spins are opposed in all of the Fe–Fe pairs at 2.84 Å. The real crystal's pattern can be another.", "It isn't an altermagnet, since an inversion takes one spin's atoms to the other's, which makes the two spins' bands the same at every k-point. None of the orders that were searched is one."]}}